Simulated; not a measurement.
{"formula": "Nb2Fe3Al", "space_group": "P6_3/mmc", "property": "magnetic moments under pressure", "method": {"name": "r²SCAN, from cells of slightly less and more volume with the shape and atoms relaxed, at 0 K", "program": "dft", "known_error": "In our tests of r²SCAN on three strongly magnetic metals, the net moment's fall with pressure was within 12% of the measured one in two of them, but three times too small in YFe₂, and in 29 crystals whose d ln m/d ln V was 1 or more, another meta-GGA found no magnetic order in half, and typically differed by a factor of two in the rest."}, "notes": ["The remaining notes are on the crystal's structure and ground state.", "r²SCAN can give a metal moments that are too large, or that the real one lacks, and can choose the wrong order."], "structure": {"cell": {"a": 4.872, "c": 8.106}, "sites": [["Nb", "4f", "1/3", "2/3", 0.0627], ["Fe", "6h", 0.8284, 0.6568, 0.25], ["Al", "2a", 0, 0, 0]], "relaxed_in": "r²SCAN", "starting_structure": "a calculated one, made by putting other elements into a structure from the Materials Project or the Crystallography Open Database and relaxing it with the learned potential PET-OMat"}, "values": {"log_moment_slope_with_log_volume": 1.79, "hydrostatic_bulk_modulus_GPa": 164}, "ground_state": {"method": "r²SCAN", "program": "dft", "energy_above_hull_meV_per_atom": 0, "magnetic_order": "antiferromagnetic"}, "notes_on_the_results": {"notes": ["With 2% less and more volume (steps of 0.02 in ln V), and the shape and atoms relaxed, in the same magnetic order, the pressure changes by +3.44 and −3.12 GPa, which is a bulk modulus of 164 GPa. Each 1% of volume changes a by 0.32% and c by 0.37%.", "The integral of the spin density's size, which is 1.38 μB per atom, changes by −3.59% when squeezed and by +3.57% when stretched, so d ln m/d ln V is 1.79."]}, "run_times": {"this_property": ["r²SCAN relaxation in a fixed cell, 5 runs (12 atoms, 600 k-points, spin-polarised): from 33 s (2 steps) to 48 s (3 steps) on 16 vCPUs (Intel Xeon), summing to 3.4 min."]}}